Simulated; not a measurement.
{"formula": "TlCaBiO4", "space_group": "Imma", "property": "refractive index and optical absorption", "method": {"name": "r²SCAN by independent particles, moved to HSE06's gap, without excitons, local fields, phonons or spin–orbit coupling", "program": "dft", "known_error": "In our tests on 54 crystals with direct gaps over 1.2 eV, it missed the refractive index measured below the gap by 3% on average, while Abbe numbers were about a quarter too high, and absorption near the edge was often only half the measured."}, "notes": ["If p, d or f levels of Tl and Bi form a band edge, spin–orbit coupling mixes them, which can brighten a weak or forbidden transition, though not one that parity forbids, and can shrink the spread between polarisations.", "The onsets share the error of HSE06's gap. In our tests on 150 semiconductors to which it gave 1 to 4 eV, HSE06 missed the measured gap by 0.3 eV on average, and was up to about 1 eV too narrow in ionic ones.", "The remaining notes are on the crystal's structure and ground state.", "The gap in r²SCAN is typically 20 to 30% too narrow, by our tests."], "values": {"refractive_index_at_long_wavelengths": 2.2, "electronic_permittivity": 4.86, "refractive_index_at_589_nm": 2.33, "refractive_index_at_589_nm_by_polarisation": {"along a": 2.31, "along b": 2.32, "along c": 2.36}, "birefringence_at_long_wavelengths": 0.02, "birefringence_at_589_nm": 0.05, "abbe_number": null, "onset_of_direct_absorption_at_1_per_μm_eV": 2.7, "onset_above_band_gap_eV": 0.59, "onset_of_direct_absorption_at_10_per_μm_eV": 3.19, "direct_absorption_at_589_nm_per_μm": 0, "efficiency_of_an_ideal_solar_cell_0.5_μm_thick_by_direct_absorption_percent": 6.6}, "structure": {"cell": {"a": 6.852, "b": 6.924, "c": 9.787}, "sites": [["Tl", "4c", 0.25, 0.25, 0.25], ["Ca", "4e", 0, 0.25, 0.6221], ["Bi", "4a", 0, 0, 0], ["O", "8h", 0, 0.0236, 0.2427], ["O", "8i", 0.2367, 0.25, 0.0155]], "relaxed_in": "r²SCAN", "starting_structure": "a calculated one from the Alexandria database"}, "ground_state": {"method": "r²SCAN", "program": "dft", "energy_above_hull_meV_per_atom": 103, "magnetic_order": "none"}, "notes_on_the_results": {"notes": ["Every transition is moved up by 0.75 eV, which makes the least direct gap 2.68 eV, as in HSE06. The band gap in HSE06 is 2.11 eV, and without phonons nothing is absorbed between the two.", "The transition across r²SCAN's least direct gap, at Γ, is forbidden or nearly so: its Kane energy 2|p|²/m is under 0.01 eV. The first transition at that point whose mean Kane energy is 1 eV or more lies 1.80 eV higher.", "Some polarisation reaches 1 per μm at 2.69 eV, and at 3.12 eV all of them do, a spread of 0.43 eV. By axis, it is first reached at 3.12 eV along a, 2.69 eV along b and 2.70 eV along c.", "Up to 10 eV, the mean ε₂, smoothed by 0.1 eV, has peaks of 1.8 at 3.5 eV, 6.5 at 5.6 eV, 7.1 at 6.6 eV and 6.0 at 7.5 eV.", "The mean index rises by 0.1480 from 656 to 486 nm, for an Abbe number of 9.0, which doesn't count, since the crystal absorbs at or near those wavelengths.", "Sunlight (AM1.5G) offers 12.2 mA/cm² above the band gap of 2.11 eV, of which a film 500 nm thick on a mirror, with no reflection at its front, absorbs 4.0 by direct transitions. With only the radiative loss of a perfect absorber with that gap, a film's efficiency would be 6.6%. With so indirect a gap a real film also absorbs with a phonon's help, as silicon does, and could be far more efficient."]}, "run_times": {"this_property": ["HSE06 single point (14 atoms, 4×4×4 k-mesh): 21 s on 16 vCPUs (Intel Xeon).", "r²SCAN single point with independent-particle optics (14 atoms, 72 k-points, 36-point k-mesh for the optics, 120 bands, k·p interpolation between the k-points): 76 s on 4 vCPUs (Intel Xeon).", "r²SCAN single point with independent-particle optics (14 atoms, 72 k-points, 1 k-point for the optics, 32 empty bands): 27 s on 4 vCPUs (Intel Xeon).", "Together these used 12 vCPU-minutes."]}}